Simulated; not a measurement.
{"formula": "Ba4BiSbN", "space_group": "I4mm", "property": "orbital make-up of the electronic states", "method": {"name": "r²SCAN+rVV10, with Löwdin's projections of the states", "program": "our DFT code", "known_error": "In our tests on 61 crystals, our DFT code and VASP agreed within 0.05 eV on a centre and 1 point on a share nine times in ten, but another choice of orbitals often changes a share by 10 to 60% of itself, and typically moves a centre by 0.1 eV, or by 0.3 for an early metal's d and 0.7 for a metal's p."}, "notes": ["Our DFT code projects the states on free atoms' orbitals, made orthogonal by Löwdin's method, and our own script averages over energy, so counts and shares are approximate.", "A shell's centre is the mean energy of the middle 80% of its filled states, over all its element's atoms, and its marks are the means around their 10% and 90% points. Its count includes its share of the bonds, so a formally empty shell has one too.", "What a shell has below the lowest energy that is counted, as in the 2s bands of N, O and F, is left out, so its count can be short.", "Energies are from the Fermi level, and states are counted down to −12 eV, or −17 for Ba 5p, Bi 6s and Sb 5s. A shell may have gaps between its marks, so its centre is a mean and needn't be a level. Weight in a distant band can pull a mark far out, and the centre too.", "Densities of states are of both spins, and are converged to about 5%, except beside narrow peaks and in dips. Those at the Fermi level are averaged over about 0.1 eV, so beside a steep edge they take in its tail.", "The rest of the states lies in shells that aren't named, such as most elements' outer s, or in no orbital, as between the atoms. Most metals' empty p shells aren't projected on, so their neighbours' counts and shares take in part of that weight.", "The empty d shell of Ba is projected on for the shares, and not for the counts.", "The d shell of Ba is wide enough to take in part of the neighbours' states, so its weight at the Fermi level can be too high.", "These states are calculated without spin–orbit coupling, which would split Ba 5p, Bi 6p and Sb 5p.", "The remaining notes are on the crystal's structure and ground state.", "r²SCAN+rVV10 can give a metal moments that are too large, or that the real one lacks, and can choose the wrong order."], "caution": "The crystal's structure or ground state is in some doubt; see the notes after the results.", "values": {"filled_shells": {"Ba 5p": {"electrons_per_atom": 6.0, "centre_eV": -13.08, "lower_mark_eV": -13.6, "upper_mark_eV": -12.0}, "Bi 6s": {"electrons_per_atom": 1.8, "centre_eV": -9.23, "lower_mark_eV": -9.5, "upper_mark_eV": -9.2}, "Bi 6p": {"electrons_per_atom": 4.7, "centre_eV": -0.66, "lower_mark_eV": -1.4, "upper_mark_eV": -0.2}, "Sb 5s": {"electrons_per_atom": 1.8, "centre_eV": -7.58, "lower_mark_eV": -7.7, "upper_mark_eV": -7.5}, "Sb 5p": {"electrons_per_atom": 4.8, "centre_eV": -0.72, "lower_mark_eV": -1.4, "upper_mark_eV": -0.3}, "N 2p": {"electrons_per_atom": 4.5, "centre_eV": -1.5, "lower_mark_eV": -2.4, "upper_mark_eV": -0.6}}, "states_at_the_fermi_level_per_eV_per_atom": 0.45, "mean_states_per_eV_per_atom_in_ranges_from_the_fermi_level": {"−1.5 to 0 eV": 1.25, "−0.3 to 0 eV": 0.75, "0 to 0.3 eV": 0.27, "0 to 1.5 eV": 0.099}, "shares_at_the_fermi_level_percent": {"Bi 6p": 35, "Sb 5p": 28, "N 2p": 16, "Ba 5d": 15, "the rest": 6}, "states_at_the_fermi_level_per_eV_per_atom_of_its_element": {"Ba 5d": 0.12, "Bi 6s": 0.002, "Bi 6p": 1.11, "Sb 5s": 0.004, "Sb 5p": 0.87, "N 2p": 0.49}}, "structure": {"cell": {"a": 5.286, "c": 18.444}, "sites": [["Ba", "2a", 0, 0, 0], ["Ba", "2a", 0, 0, 0.3375], ["Ba", "4b", 0, 0.5, 0.1659], ["Bi", "2a", 0, 0, 0.8063], ["Sb", "2a", 0, 0, 0.5296], ["N", "2a", 0, 0, 0.165]], "relaxed_in": "r²SCAN+rVV10", "starting_structure": "a calculated one from the Open Quantum Materials Database"}, "ground_state": {"method": "r²SCAN+rVV10", "program": "our DFT code", "energy_above_hull_meV_per_atom": 89, "magnetic_order": "ferromagnetic", "kind_of_order_is_decided_in_this_method": false}, "notes_on_the_results": {"notes": ["Within 1.5 eV of the Fermi level the density of states, per eV and atom and averaged over about 0.1 eV, is highest (2.06) at −0.40 eV. It stays above half of that from −1.13 to −0.23 eV. Unaveraged, it is under 0.002, as in a gap or a very light band, from about +0.78 to +1.23 eV.", "The remaining notes are on the crystal's structure and ground state.", "The magnetic order is undecided, since the lowest states are too close to rank with confidence."]}, "run_times": {"this_property": ["Our DFT code, r²SCAN+rVV10 single point with density of states, 2 runs (7 atoms, 7×7×7 k-mesh, 13×13×13 k-mesh for the density of states, spin-polarised): 2.3 to 2.4 min each on 16 vCPUs (Intel Xeon).", "Of these, the runs added for the analysis of the shells (methods run: r²SCAN+rVV10) used 38 vCPU-minutes.", "Of these, the runs added for the analysis of the Fermi level (methods run: r²SCAN+rVV10) used 37 vCPU-minutes.", "A calculation may also rest on runs that weren't added for it."]}}